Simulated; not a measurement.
{"property": "hyperfine couplings of a paramagnetic defect, as ESR and ENDOR would see them", "host": "monoclinic ZrO₂", "formula": "ZrO2", "defect": "Pb on a site of Zr", "symbol": "Pb_Zr", "charge": -1, "spin_S": "1/2", "method": "Every coupling is calculated by DFT, and not measured, in the plane-wave PAW program VASP 6.6.1 (a patched build), with the tensors as in Szász, Hornos, Marsman and Gali (Phys. Rev. B 88, 075202). Each is under its method's name: the screened hybrid HSE06; DD-PBE0, an unscreened hybrid with a share of 1/ε∞ = 0.206 of exact exchange (with ε∞ from r²SCAN in our DFT code); the meta-GGA r²SCAN; or the GGA PBEsol. With less exact exchange a trapped carrier tends to spread further. The cell has 144 sites, on r²SCAN's lattice from our DFT code, with the Γ point alone, a cutoff of 400 eV and the PAW files O, Pb_d and Zr_sv_GW. The starting structure and the spin came from an earlier search over sites, shapes and spins, in r²SCAN and HSE06 in our DFT code. HSE06 relaxed it at that spin, aiming at forces under 0.05 eV/Å. Each method was then made self-consistent at that one structure and spin, from HSE06's orbitals. The contact term includes VASP's perturbative term for the core's polarisation at O, which VASP finds with a GGA's potential in every method. It leaves out the frozen core's polarisation at Pb and Zr. The calculation is scalar-relativistic, with no spin–orbit coupling, and so has no g shift and no orbital term. It has no vibrations either. Nuclear spins, moments and abundances are from EasySpin's table, after Stone (IAEA INDC(NDS)-0658 and 0650).", "lab_check": "For nuclei other than transition-metal guests' own, the method passed its check against 73 measured couplings of 45 centres: HSE06's median error in a coupling's size was 7%, with 65 within 30%. DD-PBE0's was 7%, r²SCAN's 10% and PBEsol's 19%. HSE06's median error in 16 measured quadrupole couplings' sizes was 8%, and 58 of 71 centres had the point group of their source's model. Signs weren't checked, and many of the measured values were read from abstracts or from others' tables. Another 8 measured centres have no finished calculation.", "known_error": "In tests in HSE06 on a few centres, the largest coupling of the atom with the most spin changed by up to 7% in a cell twice as large (5 centres, in SiC, AlN, Si₃N₄ and HfO₂), by up to 3% with a higher cutoff and finer grids (9 centres), and by under 1% when relaxed further (10). In the first two of those tests, weaker couplings changed by up to 11% and 6%. All of those were at the Γ point. For five more centres in smaller cells of InGaZnO₄, In₂O₃ and ZnO, three of them at a mean-value point, the higher cutoff and finer grids changed none by over 4%. In narrower gaps the spin reaches further, and the errors are larger: for Se⁺ in Si, in PBEsol, 512 sites on a mesh changed the nearest Si's coupling by about 20%, and a weaker one by over a factor of two. Each PAW file was tested on a few small radicals or free ions, against all-electron X2C in PySCF in the same functional, with the coupling's operator by our own code. Each isotope below has VASP's error in a for the worst test with s-like spin, and for the worst with pure p or d spin, whose a comes from polarisation alone, where there was such a test. Those errors are percentages of the all-electron HSE06 value, and a positive one lies on the side away from zero. With p or d spin, much of r²SCAN's and PBEsol's difference from HSE06 in a is this error in the core's treatment, so b and the atoms' spins compare the functionals more fairly. The field gradients weren't tested in that way. Quadrupole couplings of B, Zn, Ga, Ge and In may be somewhat off. Searching 47 defects again, with three times the random moves, found a state that was over 0.1 eV lower at 5 of their 154 stable charges (3%), all in oxides.", "definitions": "Couplings are for H = S·A·I, with the state's whole spin S, and include the sign of the isotope's magnetic moment. The isotropic part a is the contact term. The axial part b is half of the dipolar principal value of largest size, so an axial tensor has a + 2b along its axis and a − b across it. At g = 2, 28.0 MHz splits a line by 1 mT. Vzz is the electric field gradient's principal value of largest size, and η is |Vxx − Vyy|/|Vzz|. In the methods other than HSE06, b and Vzz are from the principal values whose axes lie nearest to HSE06's. An atom's spin is the net spin, in electrons, of all the space that is nearer to it than to any other atom, so a vacancy's is shared among its neighbours. The parts by angular momentum are those within its PAW sphere, which misses much of a diffuse orbital and can take in some of a neighbour's. Places are in Å from the defect's middle. They and the axes are in the Cartesian frame of the primitive cell below. A small v is a vacancy.", "notes": ["In the search this charge was never the lowest, at any Fermi level in the gap, so it would be seen only out of equilibrium, as after light or irradiation.", "A small a of Zr is rough, and wasn't used in finding the point group. The couplings were calculated with VASP's fine grid doubled. "], "structure_in_HSE06": {"in_words": "One Pb lies on a 7-fold site of Zr, with 7 O at 2.17 to 2.48 Å.", "atoms_as_element_x_y_z_spin": ["Pb 0.00 0.00 0.00 0.34", "O 1.84 1.10 0.36 0.10", "O 1.17 -1.69 -0.78 0.09", "O 0.76 -0.75 2.03 0.06", "O -0.81 1.54 -1.51 0.11", "O -1.73 -1.24 1.08 0.07", "O -1.27 1.62 1.28 0.06", "O -1.27 -1.19 -1.77 0.05"]}, "spin_on_all_atoms_by_element": {"HSE06": {"O": 0.61, "Pb": 0.34, "Zr": 0.05}, "DD-PBE0": {"O": 0.62, "Pb": 0.33, "Zr": 0.05}, "r²SCAN": {"O": 0.63, "Pb": 0.31, "Zr": 0.06}, "PBEsol": {"O": 0.64, "Pb": 0.28, "Zr": 0.07}}, "isotopes": {"²⁰⁷Pb": {"I": "1/2", "γ/2π_MHz/T": 9.034, "natural_abundance_percent": 22.1, "tests_on_radicals": {"with s-like spin": {"all_electron_a_in_HSE06_MHz": 6962, "VASP's_error_percent": {"HSE06": 10, "r²SCAN": 14, "PBEsol": 14}}, "with pure p spin": {"all_electron_a_in_HSE06_MHz": 895, "VASP's_error_percent": {"HSE06": 6, "r²SCAN": 21, "PBEsol": 16}}, "VASP's_error_in_b_in_HSE06_percent": 4}}, "¹⁷O": {"I": "5/2", "γ/2π_MHz/T": -5.774, "Q_barn": -0.0256, "natural_abundance_percent": 0.038, "tests_on_radicals": {"with s-like spin": {"all_electron_a_in_HSE06_MHz": -275, "VASP's_error_percent": {"HSE06": 3, "r²SCAN": 15, "PBEsol": 6}}, "with pure p spin": {"all_electron_a_in_HSE06_MHz": -58.8, "VASP's_error_percent": {"HSE06": 5, "r²SCAN": 69, "PBEsol": 19}}, "VASP's_error_in_b_in_HSE06_percent": 2}}, "⁹¹Zr": {"I": "5/2", "γ/2π_MHz/T": -3.975, "Q_barn": -0.176, "natural_abundance_percent": 11.22, "tests_on_radicals": {"with pure d spin": {"all_electron_a_in_HSE06_MHz": 241, "VASP's_error_percent": {"HSE06": 16, "r²SCAN": 58}}, "with s-like spin": {"all_electron_a_in_HSE06_MHz": -255, "VASP's_error_percent": {"HSE06": -12, "r²SCAN": -9, "PBEsol": -10}}, "VASP's_error_in_b_in_HSE06_percent": 0}}}, "about_the_shells": "No symmetry was imposed on the runs. The approximate point group has those of the crystal's operations that keep the nearby atoms within 0.07 Å (0.2 Å in a flexible network, if its bonds match), and the main spins and their couplings within 15%, in HSE06 or on a mesh if one was run. Spins and tensors are averaged over it, since the supercell and its k-point often have less symmetry than the defect. Where they split like nuclei by more than that, the group found is too low. A shell is the nuclei of one element that lie about as far from the defect's middle and whose principal values match within about 5% of the largest, by symmetry or by chance. Its values are their mean, and its place, neighbours and axis are those of one of them. Only the defect's own atoms, those with the most spin and the most strongly coupled are given, and none that lies nearly as close to the defect's image in the next cell. The values are for one frozen structure, whose spin can be gathered on fewer atoms than ESR finds. A real centre that hops or tunnels between like distortions shows their average, and one on another of the host's sites may differ.", "approximate_point_group": "C1", "shells": [{"nucleus": "²⁰⁷Pb", "count": 1, "role": "the defect's own and the one with the most spin in HSE06", "place_Å": "0.00 0.00 0.00", "neighbours": "7 O at 2.17 to 2.48 Å", "spin_on_each_atom": {"HSE06": 0.339, "DD-PBE0": 0.331, "r²SCAN": 0.314, "PBEsol": 0.285}, "spin_in_its_sphere_in_HSE06": {"s": 0.356, "d": 0.001}, "isotropic_a_MHz": {"HSE06": 42928, "DD-PBE0": 41927, "r²SCAN": 41362, "PBEsol": 36098}, "axial_b_MHz": {"HSE06": 22.8, "DD-PBE0": 22.2, "r²SCAN": 21.8, "PBEsol": 19.0}, "principal_values_in_HSE06_MHz": [42973, 42916, 42894]}, {"nucleus": "¹⁷O", "count": 1, "place_Å": "-0.81 1.54 -1.51", "from_the_nearest_atom_with_the_most_spin_Å": 2.31, "neighbours": "3 Zr at 2.13 to 2.21 Å and 1 Pb at 2.31 Å", "spin_on_each_atom": {"HSE06": 0.107, "DD-PBE0": 0.107, "r²SCAN": 0.107, "PBEsol": 0.104}, "spin_in_its_sphere_in_HSE06": {"s": 0.009, "p": 0.085}, "isotropic_a_MHz": {"HSE06": -72.1, "DD-PBE0": -69.5, "r²SCAN": -70.7, "PBEsol": -56.2}, "core's_part_of_a_in_HSE06_MHz": 13.4, "axial_b_MHz": {"HSE06": -16.7, "DD-PBE0": -16.6, "r²SCAN": -16.5, "PBEsol": -15.2}, "principal_values_in_HSE06_MHz": [-105, -55.5, -55.3], "axis_of_b_in_HSE06": "0.41 -0.64 0.65", "quadrupole_coupling_eQVzz/h_MHz": {"HSE06": -1.26, "DD-PBE0": -1.26, "r²SCAN": -1.24, "PBEsol": -1.31}, "η_in_HSE06": 0.29}, {"nucleus": "¹⁷O", "count": 1, "place_Å": "1.84 1.10 0.36", "from_the_nearest_atom_with_the_most_spin_Å": 2.17, "neighbours": "2 Zr at 1.99 to 2.10 Å and 1 Pb at 2.17 Å", "spin_on_each_atom": {"HSE06": 0.099, "DD-PBE0": 0.099, "r²SCAN": 0.1, "PBEsol": 0.098}, "spin_in_its_sphere_in_HSE06": {"s": 0.007, "p": 0.084}, "isotropic_a_MHz": {"HSE06": -60.8, "DD-PBE0": -58.8, "r²SCAN": -60.2, "PBEsol": -48.5}, "core's_part_of_a_in_HSE06_MHz": 13.3, "axial_b_MHz": {"HSE06": -16.4, "DD-PBE0": -16.3, "r²SCAN": -16.3, "PBEsol": -15.3}, "principal_values_in_HSE06_MHz": [-93.5, -44.6, -44.3], "axis_of_b_in_HSE06": "0.89 0.35 0.29", "quadrupole_coupling_eQVzz/h_MHz": {"HSE06": -2.07, "DD-PBE0": -2.03, "r²SCAN": -1.93, "PBEsol": -1.95}, "η_in_HSE06": 0.37}, {"nucleus": "¹⁷O", "count": 1, "place_Å": "1.17 -1.69 -0.78", "from_the_nearest_atom_with_the_most_spin_Å": 2.19, "neighbours": "2 Zr at 2.00 to 2.10 Å and 1 Pb at 2.19 Å", "spin_on_each_atom": {"HSE06": 0.093, "DD-PBE0": 0.093, "r²SCAN": 0.092, "PBEsol": 0.089}, "spin_in_its_sphere_in_HSE06": {"s": 0.008, "p": 0.077}, "isotropic_a_MHz": {"HSE06": -62.9, "DD-PBE0": -60.8, "r²SCAN": -61.5, "PBEsol": -50.0}, "core's_part_of_a_in_HSE06_MHz": 12.0, "axial_b_MHz": {"HSE06": -15.0, "DD-PBE0": -14.9, "r²SCAN": -14.7, "PBEsol": -13.5}, "principal_values_in_HSE06_MHz": [-92.9, -48.0, -47.7], "axis_of_b_in_HSE06": "-0.47 0.81 0.36", "quadrupole_coupling_eQVzz/h_MHz": {"HSE06": -2.81, "DD-PBE0": -2.78, "r²SCAN": -2.67, "PBEsol": -2.68}, "η_in_HSE06": 0.38}, {"nucleus": "¹⁷O", "count": 1, "place_Å": "-1.73 -1.24 1.08", "from_the_nearest_atom_with_the_most_spin_Å": 2.38, "neighbours": "3 Zr at 2.13 to 2.23 Å and 1 Pb at 2.38 Å", "spin_on_each_atom": {"HSE06": 0.072, "DD-PBE0": 0.071, "r²SCAN": 0.07, "PBEsol": 0.069}, "spin_in_its_sphere_in_HSE06": {"s": 0.004, "p": 0.054}, "isotropic_a_MHz": {"HSE06": -33.4, "DD-PBE0": -31.8, "r²SCAN": -33.3, "PBEsol": -24.2}, "core's_part_of_a_in_HSE06_MHz": 8.71, "axial_b_MHz": {"HSE06": -10.8, "DD-PBE0": -10.7, "r²SCAN": -10.5, "PBEsol": -9.58}, "principal_values_in_HSE06_MHz": [-55.0, -22.5, -22.5], "axis_of_b_in_HSE06": "0.60 0.56 -0.58", "quadrupole_coupling_eQVzz/h_MHz": {"HSE06": -0.94, "DD-PBE0": -0.96, "r²SCAN": -1.04, "PBEsol": -1.06}, "η_in_HSE06": 0.42}, {"nucleus": "¹⁷O", "count": 1, "place_Å": "-1.27 1.62 1.28", "from_the_nearest_atom_with_the_most_spin_Å": 2.43, "neighbours": "3 Zr at 2.10 to 2.22 Å and 1 Pb at 2.43 Å", "spin_on_each_atom": {"HSE06": 0.055, "DD-PBE0": 0.055, "r²SCAN": 0.055, "PBEsol": 0.054}, "spin_in_its_sphere_in_HSE06": {"s": 0.004, "p": 0.038}, "isotropic_a_MHz": {"HSE06": -38.0, "DD-PBE0": -36.8, "r²SCAN": -37.3, "PBEsol": -29.9}, "core's_part_of_a_in_HSE06_MHz": 5.91, "axial_b_MHz": {"HSE06": -7.77, "DD-PBE0": -7.73, "r²SCAN": -7.66, "PBEsol": -7.12}, "principal_values_in_HSE06_MHz": [-53.5, -30.3, -30.2], "axis_of_b_in_HSE06": "-0.53 0.69 0.49", "quadrupole_coupling_eQVzz/h_MHz": {"HSE06": -1.36, "DD-PBE0": -1.38, "r²SCAN": -1.43, "PBEsol": -1.48}, "η_in_HSE06": 0.16}, {"nucleus": "¹⁷O", "count": 1, "place_Å": "0.76 -0.75 2.03", "from_the_nearest_atom_with_the_most_spin_Å": 2.3, "neighbours": "2 Zr at 2.03 to 2.06 Å and 1 Pb at 2.30 Å", "spin_on_each_atom": {"HSE06": 0.061, "DD-PBE0": 0.061, "r²SCAN": 0.062, "PBEsol": 0.062}, "spin_in_its_sphere_in_HSE06": {"s": 0.003, "p": 0.049}, "isotropic_a_MHz": {"HSE06": -21.6, "DD-PBE0": -20.6, "r²SCAN": -22.2, "PBEsol": -15.6}, "core's_part_of_a_in_HSE06_MHz": 8.07, "axial_b_MHz": {"HSE06": -9.9, "DD-PBE0": -9.88, "r²SCAN": -9.86, "PBEsol": -9.26}, "principal_values_in_HSE06_MHz": [-41.4, -11.8, -11.6], "axis_of_b_in_HSE06": "0.41 -0.28 0.87", "quadrupole_coupling_eQVzz/h_MHz": {"HSE06": 1.1, "DD-PBE0": 1.05, "r²SCAN": 0.86, "PBEsol": 0.85}, "η_in_HSE06": 0.93}, {"nucleus": "⁹¹Zr", "count": 1, "place_Å": "2.87 -2.68 -0.44", "from_the_nearest_atom_with_the_most_spin_Å": 3.95, "neighbours": "7 O at 2.00 to 2.28 Å", "spin_on_each_atom": {"HSE06": 0.009, "DD-PBE0": 0.01, "r²SCAN": 0.01, "PBEsol": 0.011}, "spin_in_its_sphere_in_HSE06": {"s": 0.001, "d": 0.008}, "isotropic_a_MHz": {"HSE06": -3.91, "DD-PBE0": -3.24, "r²SCAN": -2.7, "PBEsol": -2.62}, "axial_b_MHz": {"HSE06": -1.08, "DD-PBE0": -1.08, "r²SCAN": -1.05, "PBEsol": -1.1}, "principal_values_in_HSE06_MHz": [-6.07, -3.11, -2.55], "axis_of_b_in_HSE06": "0.87 -0.35 0.35", "quadrupole_coupling_eQVzz/h_MHz": {"HSE06": -27.9, "DD-PBE0": -27.8, "r²SCAN": -27.4, "PBEsol": -27.4}, "η_in_HSE06": 0.85}], "agreement_between_methods": {"about": "Each is against HSE06. The overlap is 1 − Σ|s − s′|/Σ(|s| + |s′|) over all atoms, and is 1 where their spins are the same. The counts and the mean are over the shells above that have a principal value of 5 MHz or more in HSE06, and the mean is of the changes' sizes, in the principal value whose axis lies nearest to that of HSE06's largest. DD-PBE0 has nearly HSE06's share of exact exchange in this host, so their agreement is little test.", "DD-PBE0": {"overlap_of_the_atoms'_spins": 0.99, "shells_with_the_same_sign_of_a": "8 of 8", "same_strongest_shell": true, "mean_change_in_the_largest_principal_value_percent": 4}, "r²SCAN": {"overlap_of_the_atoms'_spins": 0.97, "shells_with_the_same_sign_of_a": "8 of 8", "same_strongest_shell": true, "mean_change_in_the_largest_principal_value_percent": 4}, "PBEsol": {"overlap_of_the_atoms'_spins": 0.93, "shells_with_the_same_sign_of_a": "8 of 8", "same_strongest_shell": true, "mean_change_in_the_largest_principal_value_percent": 18}}, "host_crystal": {"space_group": "P2_1/c", "primitive_cell_Å": ["5.1534 0.0000 -0.0098", "0.0000 5.2249 0.0000", "-0.8617 0.0000 5.2606"], "supercell_matrix": [[-1, -2, -1], [1, -2, 1], [-2, 1, 1]], "nearest_image_Å": 12.5}, "run_times": ["a rough start in PBEsol or PBEsol+U, an HSE06 relaxation, and the couplings in HSE06 and then in the three other methods, in VASP (144 atoms): 6,176 s on 16 vCPUs (Intel Xeon)."]}